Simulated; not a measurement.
{"formula": "MgFePt2", "space_group": "P4/mmm", "property": "band gap", "method": {"name": "HSE06, without phonons or spin–orbit coupling", "program": "dft", "known_error": "In our tests HSE06 closed several narrow gaps, of up to 0.3 eV, and an optical one of 0.75 eV. A zero can also be false where the real crystal has a lower symmetry."}, "notes": ["The remaining notes are on the crystal's structure and ground state.", "r²SCAN puts the magnetic metals Cr, Fe and Co too low in energy beside many of their compounds, so one that has been made can seem unstable, most of all where that element is among its competing phases.", "r²SCAN can give a metal moments that are too large, or that the real one lacks, and can choose the wrong order."], "caution": "The crystal's structure or ground state is in some doubt; see the notes after the results.", "values": {"band_gap_eV": 0.0}, "structure": {"cell": {"a": 2.874, "c": 7.176}, "sites": [["Mg", "1a", 0, 0, 0], ["Fe", "1b", 0, 0, 0.5], ["Pt", "2h", 0.5, 0.5, 0.267]], "relaxed_in": "r²SCAN", "starting_structure": "a calculated one from the Alexandria database"}, "ground_state": {"method": "r²SCAN", "program": "dft", "energy_above_hull_meV_per_atom": 31, "band_gap_eV": 0.0, "band_gap_with_spin_orbit_eV": 0.0, "magnetic_order": "antiferromagnetic", "kind_of_order_is_decided_in_this_method": false}, "notes_on_the_results": {"notes": ["The remaining notes are on the crystal's structure and ground state.", "The magnetic order is undecided, since the lowest states are too close to rank with confidence.", "Against the structure on which the magnetic orders were first compared, the lowest one's relaxation shifts atoms by up to 0.04 Å."]}, "run_times": {"this_property": ["HSE06 single point with band energies (8 atoms, 147 k-points, bands at 10 k-points, spin-polarised): 59 s on 16 vCPUs (AMD EPYC).", "HSE06 single point (8 atoms, 147 k-points, spin-polarised): 34 s on 16 vCPUs (AMD EPYC).", "Together these used 25 vCPU-minutes."]}}